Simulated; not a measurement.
{"formula": "BeSe", "space_group": "F-43m", "property": "relaxed structure and ground state", "method": {"name": "r²SCAN", "program": "ABINIT 10.8.3", "in_general": "The crystal is relaxed with density functional theory in ABINIT, a plane-wave PAW code, using r²SCAN, a meta-GGA functional, with spin. DFT starts from a learned potential's guess (PET-MAD or PET-OMat) where that lies near the starting structure, and from the starting structure too where the guess goes far. A few collinear magnetic orders are tried wherever a moment survives, and the relaxation keeps the starting symmetry unless such an order lowers it. All this is at 0 K, for perfectly ordered crystals, without zero-point energy, spin–orbit coupling, a Hubbard U or long-range dispersion forces. ABINIT's PAW files are the JTH set, which was made with PBE."}, "structure": {"cell": {"a": 5.167}, "sites": [["Be", "4a", 0, 0, 0], ["Se", "4c", 0.25, 0.25, 0.25]], "relaxed_in": "r²SCAN", "starting_structure": "a calculated one from the Materials Project", "before_relaxation": {"space_group": "F-43m", "cell": {"a": 5.168}, "sites": [["Be", "4a", 0, 0, 0], ["Se", "4c", 0.25, 0.25, 0.25]]}}, "values": {"volume_Å3_per_atom": 17.24, "density_g_per_cm3": 4.24, "formation_energy_eV_per_atom": -0.941, "band_gap_eV": 3.11, "least_direct_gap_eV": 5.02, "magnetic_order": "none"}, "notes_on_the_results": {"notes": ["Relaxed BeSe: space group F-43m, 2 atoms in the primitive cell, 17.24 Å³ per atom, 4.24 g/cm³", "Neighbours: Be has 4 Se at 2.24 Å [BeSe₄ tetrahedron]. Se has 4 Be at 2.24 Å. The shortest Be–Be distance is 3.65 Å.", "Formation energy: −0.941 eV per atom, from hcp Be (space group P6_3/mmc) and trigonal Se (space group P3_121).", "Magnetism: no moments survive from a start with parallel spins.", "Band gap (r²SCAN): 3.11 eV, indirect, from Γ to X. The least direct gap is 5.02 eV, at Γ."]}, "run_times": {"this_calculation": ["ABINIT, r²SCAN single point, 2 runs (2 atoms): 22 s (8×8×8 k-mesh) and 33 s (5×5×5 k-mesh, spin-polarised, light settings) on 16 vCPUs (AMD EPYC).", "The learned potential PET-OMat, finite-difference Hessian to precondition DFT's relaxation (2 atoms): 9 s on 4 vCPUs (AMD EPYC).", "ABINIT, r²SCAN relaxation (2 atoms, 5×5×5 k-mesh, 3 steps): 50 s on 16 vCPUs (AMD EPYC).", "ABINIT, r²SCAN single point with band energies (2 atoms, 7×7×7 k-mesh, bands at 79 k-points): 31 s on 16 vCPUs (AMD EPYC).", "Together these used 37 vCPU-minutes."]}}